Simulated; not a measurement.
{"material": "amorphous Hf₆₄Ba₃₆ oxide", "family": "amorphous high-κ oxides", "design": {"base": "Hf", "second": "Ba", "second_percent": 36, "third": null, "third_percent": 0, "fourth": null, "fourth_percent": 0, "nitrogen": 0}, "nominal_atomic_percent": {"Ba": 13.64, "Hf": 24.24, "O": 62.12}, "method": "One cell of this glass, which learned potentials quenched from the melt and DFT then relaxed. One cell's values scatter about the glass's. Springs kept the hot anions from pairing. So fast a quench leaves more disorder than a real glass has, and the composition may really crystallise or unmix. VASP then calculated the cells in r²SCAN+rVV10 at one k-point, without spin. A cell counts as relaxed if no force is over 0.15 eV/Å. A learned potential proposes how the ions follow a strain or a field, and directions in which it slides are pinned. That can leave one cell's modulus a fifth too high. The moduli are Voigt's averages, an upper bound. Neighbours are counted within 1.32 times the cation's usual distance to its three nearest anions, and their means are over the cations. The mean bond length averages each kind of bond's median. The formation energy is from the elements' crystals and molecules, whose runs had their own cutoff and k-meshes, with no correction. The electrons' responses are plain r²SCAN's. The spectrum is of independent electrons on a finer mesh, with the empty bands raised by HSE06's shift. Tauc's line is fitted where α is 30,000 to 200,000 per cm, and no gap is given where it ends well below the cells' lowest transitions. The index is at 633 nm, from ε∞ in a finite field, with that spectrum's dispersion.", "check_against_measurements": {"summary": "Against measurements on dense films and bulk glasses of oxides and oxynitrides, this method's mean error, and its root-mean-square error in a change, were: density 1% low and 5% (45 cases); Young's modulus 18% low and 21% (29 cases); index 1% high and 3% (34 cases); dielectric constant κ 3% low and 37% (76 cases); Tauc gap 13% low and 23% (31 cases, and 1 with no value). Over amorphous materials of all sorts, they were 1% high and 2% for 50 bond lengths, and 1% high and 13% for 53 coordination numbers. No formation energy or thermal conductivity was compared.", "properties": {"density": {"bar": "met", "least_change_taken_as_resolved": "12%"}, "Young's modulus": {"bar": "missed, with an error in a change of 21% (23% among films), against a bar of 11% and 64% for predicting no change", "least_change_taken_as_resolved": "26%"}, "refractive index": {"bar": "missed, with an error in a change of 4.1% among films, against a bar of 3.5% and 19% for predicting no change", "least_change_taken_as_resolved": "7%"}, "dielectric constant κ": {"bar": "missed, with an error in a change of 37% (45% among films), against a bar of 15% and 90% for predicting no change", "least_change_taken_as_resolved": "57%"}, "Tauc gap": {"bar": "missed, with an error in a change of 23%, against a bar of 9% and 39% for predicting no change", "least_change_taken_as_resolved": "26%"}, "mean bond length": {"bar": "missed, with an error in a change of 2.7% among films, against a bar of 2% and 22% for predicting no change", "least_change_taken_as_resolved": "4%"}, "mean coordination number": {"bar": "missed, with an error in a change of 13% (15% among films), against a bar of 10% and 69% for predicting no change", "least_change_taken_as_resolved": "17%"}}}, "atoms_in_the_cell": {"Ba": 14, "Hf": 24, "O": 62}, "density_g_per_cm3": 7.814, "youngs_modulus_gpa": 85.479, "mean_coordination": 6.526, "mean_bond_length_angstrom": 2.374, "formation_energy_ev_per_atom": -3.575, "static_dielectric_constant": 18.126, "refractive_index": 1.986, "tauc_gap_ev": 5.267, "bulk_modulus_gpa": 77.809, "shear_modulus_gpa": 32.454, "electronic_dielectric_constant": 3.831, "hse06_gap_between_levels_at_gamma_ev": 4.637, "failures": [], "structure_from_the_learned_potential": {"cubic_cell_side_angstrom": 11.573, "positions_angstrom": {"Ba": [[11.104, 9.945, 7.924], [7.54, 6.69, 8.27], [2.693, 7.524, 1.975], [1.341, 5.509, 5.198], [9.283, 7.844, 5.497], [5.264, 0.799, 4.227], [2.454, 9.728, 5.68], [3.989, 3.856, 2.682], [10.72, 9.97, 2.731], [8.353, 9.126, 10.862], [3.607, 0.822, 8.289], [7.696, 1.081, 8.91], [4.826, 10.488, 0.721], [3.617, 7.967, 9.16]], "Hf": [[1.974, 0.592, 2.893], [9.393, 3.826, 10.442], [9.031, 6.155, 2.091], [10.932, 1.318, 0.48], [1.559, 10.375, 10.751], [9.761, 2.933, 3.316], [5.591, 3.858, 9.905], [0.597, 4.365, 1.491], [9.09, 0.34, 5.417], [11.263, 7.162, 10.785], [7.931, 0.331, 1.43], [7.217, 3.38, 1.072], [5.694, 6.702, 0.149], [2.792, 1.845, 11.362], [9.69, 3.494, 6.806], [4.819, 6.907, 5.374], [4.555, 3.914, 6.791], [7.0, 4.663, 4.643], [1.223, 1.932, 5.643], [11.169, 6.183, 7.986], [2.419, 4.998, 10.379], [6.255, 9.725, 6.514], [6.905, 8.327, 2.86], [0.305, 2.238, 9.044]], "O": [[3.721, 6.245, 11.307], [7.236, 11.381, 5.642], [3.185, 7.656, 4.577], [6.3, 5.438, 6.389], [9.264, 0.9, 3.508], [0.973, 5.961, 0.236], [2.452, 2.19, 4.074], [8.703, 4.799, 0.511], [0.015, 2.364, 2.203], [10.212, 7.73, 8.864], [2.702, 9.072, 11.568], [7.102, 10.266, 2.364], [2.343, 3.75, 0.538], [0.893, 0.2, 4.693], [8.675, 3.694, 8.478], [11.174, 2.995, 5.067], [0.933, 1.089, 7.556], [1.266, 6.314, 9.268], [7.955, 3.953, 2.857], [5.526, 5.825, 3.8], [4.658, 10.902, 6.54], [6.481, 1.673, 1.926], [9.099, 2.174, 1.227], [6.443, 8.498, 4.841], [2.92, 2.781, 6.593], [10.533, 4.807, 2.71], [8.194, 6.175, 4.015], [4.528, 2.395, 10.706], [10.073, 10.268, 5.436], [5.108, 8.096, 7.04], [7.226, 11.383, 11.272], [1.913, 10.02, 8.812], [8.551, 3.218, 5.139], [7.631, 9.527, 7.893], [3.187, 10.733, 3.375], [0.841, 11.48, 1.321], [5.441, 3.271, 5.052], [1.8, 5.176, 2.834], [5.692, 2.853, 8.148], [10.045, 1.769, 9.982], [9.631, 1.381, 7.025], [3.358, 1.392, 1.638], [5.898, 8.291, 10.581], [7.408, 7.044, 1.254], [10.204, 7.263, 0.839], [2.014, 3.039, 9.659], [5.663, 4.53, 0.726], [9.758, 11.237, 0.778], [11.243, 3.399, 11.348], [11.457, 9.187, 10.719], [10.252, 5.546, 9.879], [5.177, 8.047, 1.805], [6.465, 5.66, 10.113], [3.972, 4.782, 8.992], [3.264, 0.015, 10.674], [0.27, 7.479, 6.613], [7.398, 2.965, 10.656], [0.846, 0.919, 10.606], [3.603, 5.568, 6.231], [11.488, 3.882, 7.836], [8.967, 8.247, 2.947], [9.731, 5.553, 6.68]]}}, "structure_relaxed_by_dft": {"cubic_cell_side_angstrom": 11.522, "positions_angstrom": {"Ba": [[10.915, 10.051, 7.97], [7.495, 6.759, 8.253], [2.689, 7.507, 2.009], [1.371, 5.443, 5.163], [9.269, 7.801, 5.464], [5.168, 0.801, 4.245], [2.31, 9.68, 5.734], [3.98, 3.83, 2.641], [10.759, 9.916, 2.762], [8.367, 9.086, 10.969], [3.59, 0.829, 8.263], [7.634, 1.013, 8.884], [4.814, 10.385, 0.771], [3.583, 7.927, 9.103]], "Hf": [[1.941, 0.599, 2.868], [9.344, 3.809, 10.355], [9.007, 6.11, 2.046], [10.872, 1.295, 0.454], [1.533, 10.317, 10.695], [9.734, 2.933, 3.286], [5.602, 3.826, 9.871], [0.603, 4.353, 1.45], [9.034, 0.353, 5.38], [11.249, 7.14, 10.671], [7.905, 0.308, 1.533], [7.215, 3.347, 1.085], [5.679, 6.67, 0.143], [2.791, 1.804, 11.318], [9.629, 3.475, 6.747], [4.785, 6.915, 5.386], [4.534, 3.93, 6.812], [6.917, 4.65, 4.619], [1.203, 1.932, 5.624], [11.13, 6.151, 7.903], [2.42, 4.957, 10.323], [6.221, 9.711, 6.505], [6.925, 8.167, 2.896], [0.305, 2.24, 9.002]], "O": [[3.719, 6.195, 11.242], [7.176, 11.355, 5.599], [3.136, 7.652, 4.611], [6.287, 5.439, 6.367], [9.254, 0.883, 3.472], [0.995, 5.922, 0.191], [2.451, 2.181, 4.068], [8.686, 4.76, 0.478], [0.045, 2.357, 2.163], [10.206, 7.718, 8.774], [2.643, 8.968, 11.495], [7.129, 10.147, 2.398], [2.337, 3.709, 0.531], [0.833, 0.226, 4.645], [8.618, 3.65, 8.419], [11.106, 2.997, 5.025], [0.943, 1.075, 7.514], [1.276, 6.268, 9.189], [7.972, 4.052, 2.832], [5.402, 5.791, 3.802], [4.592, 10.842, 6.511], [6.489, 1.692, 2.042], [9.075, 2.179, 1.247], [6.391, 8.488, 4.85], [2.904, 2.799, 6.566], [10.519, 4.809, 2.719], [7.927, 6.316, 3.888], [4.522, 2.371, 10.666], [10.016, 10.225, 5.428], [5.143, 8.06, 7.074], [7.175, 11.361, 11.313], [1.853, 9.96, 8.751], [8.486, 3.182, 5.083], [7.634, 9.595, 7.879], [3.091, 10.635, 3.35], [0.86, 11.436, 1.261], [5.401, 3.286, 5.025], [1.807, 5.159, 2.79], [5.684, 2.811, 8.111], [9.991, 1.718, 9.944], [9.612, 1.359, 7.001], [3.372, 1.365, 1.649], [5.849, 8.273, 10.533], [7.428, 7.038, 1.169], [10.185, 7.163, 0.77], [2.033, 3.0, 9.601], [5.665, 4.501, 0.703], [9.72, 11.175, 0.826], [11.216, 3.377, 11.228], [11.34, 9.19, 10.679], [10.207, 5.531, 9.786], [5.184, 7.943, 1.837], [6.476, 5.635, 10.055], [3.988, 4.743, 8.929], [3.268, 11.49, 10.636], [0.272, 7.419, 6.498], [7.377, 2.928, 10.619], [0.844, 0.894, 10.517], [3.58, 5.594, 6.287], [11.441, 3.863, 7.763], [9.043, 8.18, 2.887], [9.662, 5.522, 6.614]]}}, "run_times": ["melt and quench on the learned potential PET-MAD-S 1.6 (with VASP's single points, to correct its pressure), 6 runs (98 to 100 atoms): 4,716 to 22,320 s each on 4 vCPUs (AMD EPYC, Intel Xeon).", "r²SCAN+rVV10 relaxation in VASP, 6 runs (98 to 100 atoms): 403 to 3,380 s each on 16 vCPUs (AMD EPYC, Intel Xeon).", "r²SCAN response to a field in VASP, 4 runs (98 to 100 atoms): 1,047 to 2,475 s each on 16 vCPUs (AMD EPYC, Intel Xeon).", "r²SCAN+rVV10 force constants in VASP, 4 runs (98 to 100 atoms): 639 to 1,291 s each on 16 vCPUs (AMD EPYC).", "r²SCAN+rVV10 elastic constants in VASP, 6 runs (98 to 100 atoms): 1,415 to 2,770 s each on 16 vCPUs (AMD EPYC).", "HSE06 levels in VASP, 4 runs (98 to 100 atoms): 310 to 458 s each on 16 vCPUs (AMD EPYC).", "r²SCAN optical spectrum in VASP, 4 runs (98 to 100 atoms): 1,003 to 2,356 s each on 16 vCPUs (AMD EPYC, Intel Xeon)."]}